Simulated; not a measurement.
{"formula": "Al2O3", "space_group": "P1", "property": "band gap", "method": {"name": "HSE06, without phonons or spin–orbit coupling, but for the values that name the coupling", "program": "dft"}, "notes": ["Coordinates of k are in the reciprocal axes of the conventional cell."], "values": {"band_gap_eV": 6.13, "gap_type": "direct", "valence_top_at": "Γ", "conduction_bottom_at": "Γ", "least_direct_gap_eV": 6.13, "band_gap_with_spin_orbit_eV": 6.13}, "measured": ["Measured on Al2O3 (phase not stated): band gap 8.8 eV.", "Measured on Al2O3 (sapphire, R-3c): band gap 9.0 eV (300 K).", "Measured on Al2O3 (R-3c): band gap 8.8 eV.", "Measured on Al2O3 (phase not stated): band gap 9.2 eV.", "Measured on Al2O3 (α, R-3c): band gap 8.7 eV (single crystal)."], "structure": {"cell": {"a": 5.552, "b": 5.562, "c": 9.253, "alpha": 79.32, "beta": 81.29, "gamma": 60.16}, "sites": [["Al", "1a", 0, 0, 0], ["Al", "1a", 0.0058, 0.4801, 0.0036], ["Al", "1a", 0.0793, 0.656, 0.3015], ["Al", "1a", 0.1894, 0.734, 0.7361], ["Al", "1a", 0.407, 0.4298, 0.5091], ["Al", "1a", 0.4239, 0.9477, 0.4887], ["Al", "1a", 0.4941, 0.9245, 0.1925], ["Al", "1a", 0.5109, 0.484, 0.002], ["Al", "1a", 0.5284, 0.0382, 0.8089], ["Al", "1a", 0.8991, 0.3894, 0.674], ["O", "1a", 0.0835, 0.5735, 0.6221], ["O", "1a", 0.0968, 0.0592, 0.6159], ["O", "1a", 0.1509, 0.6396, 0.105], ["O", "1a", 0.164, 0.1268, 0.1029], ["O", "1a", 0.2887, 0.3035, 0.3799], ["O", "1a", 0.3, 0.7633, 0.3655], ["O", "1a", 0.3417, 0.3843, 0.8694], ["O", "1a", 0.3454, 0.8394, 0.8692], ["O", "1a", 0.5528, 0.5826, 0.6097], ["O", "1a", 0.559, 0.0842, 0.6132], ["O", "1a", 0.656, 0.1316, 0.0942], ["O", "1a", 0.6646, 0.6218, 0.0988], ["O", "1a", 0.7238, 0.8115, 0.3481], ["O", "1a", 0.8588, 0.3507, 0.875], ["O", "1a", 0.8783, 0.8451, 0.868]], "relaxed_in": "r²SCAN", "starting_structure": "a calculated one from the Alexandria database"}, "ground_state": {"method": "r²SCAN", "program": "dft", "energy_above_hull_meV_per_atom": 97, "band_gap_eV": 5.01, "magnetic_order": "none"}, "notes_on_the_results": {"notes": ["The valence bands are as high at a point near k = (−0.05, 0.08, 0.27), to within 0.01 eV.", "Spin–orbit coupling doesn't change the gap in r²SCAN on this structure, and so is taken not to change HSE06's.", "The remaining notes are on the crystal's structure and ground state.", "The crystal lies 97 meV per atom above another structure of this formula, a measured one (COD 2300448) in space group R-3c."], "on_the_method": {"known_error": "In our tests on 19 crystals other than halides to which it gave over 6 eV, HSE06 missed the measured gap, mostly an edge of absorption, by 0.65 eV on average, and was usually too narrow."}}, "run_times": {"this_property": ["HSE06 single point with band energies (25 atoms, 24 k-points, bands at 5 k-points): 19 s on 16 vCPUs (Intel Xeon).", "r²SCAN+SOC single point with band energies (25 atoms, 48 k-points, with a search for the band edges over many further k-points): 79 s on 16 vCPUs (Intel Xeon).", "Together these used 26 vCPU-minutes.", "Of these, the runs added for a study of the band edges with spin–orbit coupling (methods run: r²SCAN+SOC) used 21 vCPU-minutes.", "A calculation may also rest on runs that weren't added for it."]}}